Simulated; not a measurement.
{"material": "amorphous La₂Hf₂O₇", "defect": "interstitial Li", "method": "These results are calculated by density functional theory, in the hybrid HSE06 unless a key names another functional. The film is modelled by 6 periodic cells, with no surface, which were chosen from 8 for a low energy and a wide gap. First the learned potential PET-MAD-S 1.6 quenched them from the melt at about 80 K/ps, with springs to keep hot anions from pairing. r²SCAN then aged each by keeping whichever of over 100 local disturbances lowered it, and r²SCAN+rVV10 relaxed it to zero stress. Plain r²SCAN then relaxed its atoms once more. Each site is a random hollow of a cell. The film only relaxes about the defect, and isn't melted or annealed with it, so an impurity that was there during growth may be bonded otherwise. The search can move the defect by a bond or more, and to another place at each charge. Our plane-wave PAW DFT code relaxed each charge at fixed volume and spin, first in r²SCAN (500 eV) from distorted starts and from the neighbouring charges' structures, and then in HSE06 (450 eV) from the best of those, at Γ. Spin–orbit coupling and zero-point motion are left out. Charged cells have Kumagai and Oba's correction, and vertical levels that of Gake et al., both in our own code, with the film's dielectric constants from perturbation theory in r²SCAN, at Γ in one to three of its cells.", "known_error": "In our tests, mostly on vacancies, H and main-group guests in oxides and nitrides, a site's thermodynamic level in HSE06 moved by 0.05 eV in VASP at the same structures (root mean square), by 0.2 in a cell four times as large, and by 0.2 with 60% more starts, which moved a mean of six sites by 0.1. Most hardly moved, and a few by 1 eV or more. Those starts moved HSE06's vertical levels by 0.4 eV, and formation energies in both HSE06 and r²SCAN by 0.2, apart from two sites in Si₃N₄. Where we compared them, HSE06's gaps of such cells lay from about 1.5 eV under measured ones (SiO₂ and AlN) to about 1 over (Nb₂O₅), so whether a level near an edge is in a real film's gap isn't settled.", "check_against_measurements": "In HSE06, eleven vertical levels in amorphous oxides were 0.9 eV from measured absorption, photoemission and detrapping energies (root mean square), which misses our bar of 0.6, though an absorption also has the attraction that these leave out. The error in a change was 1.2 eV, against 2.1 for predicting none. HSE06's thermodynamic levels in two silicate glasses failed against redox potentials in melts: under 80% of pairs were in order, and changes were worse than predicting none. A melt compensates each charge and these cells don't, and the errors follow the defect's charge, by about 1 eV for each unit.", "definitions": "A level is the Fermi level at which two relaxed charges are equal in energy, whatever barrier lies between them. A vertical level keeps the atoms of its first charge, and has no attraction between electron and hole. Each method's edges are its own highest filled and lowest empty levels of the same cell with nothing added. They can be tail states, and they and the film's own traps can lie on the miscoordinated atoms that a fast quench leaves. U is the level at which a charge gains an electron less that at which it loses one. It is given only at sites where every carrier is on or beside the defect, and the spin on the Li changes in both steps with no bond between anions made or broken, so its mean needn't be the difference of the mean levels. A carrier counts as spread if under about half of it lies in a sphere of 15 atoms' volume. So small a cell can't hold a shallow, hydrogen-like state. A state with no unpaired electron is spin-restricted. Each method has its own state of each charge, which is the lowest that it found, except that one with a spread carrier has to be 0.7 eV lower to count, and one with a carrier trapped elsewhere 0.5 eV. Charges that weren't tried can be lower, as the film itself can trap further carriers. A bond is any contact within 0.45 Å of the covalent radii's sum that no third atom bridges at over 80°. Formation energies have the Fermi level at the method's own valence edge, and exchange atoms with bcc Li. They leave out what the glass itself gained, where undoing the defect shows a gain. If the Li held all the change, its formal valence would be the charge. An atom's spin or share is that in its Voronoi cell.", "charges_tried": ["+1", "0"], "site": "1 of 6", "place_angstrom": [0.12, 7.02, 8.17], "the_host_cells_atoms_by_number_of_bonds_in_r2scan": {"Hf": {"6": 19, "7": 1}, "La": {"5": 1, "6": 3, "7": 10, "8": 6}, "O": {"3": 19, "4": 50, "5": 1}}, "structure_before_relaxing_made_from_the_r2scan_host": {"lattice_angstrom": [[11.608, 0.095, 0.041], [0.098, 11.899, -0.053], [0.039, -0.054, 11.783]], "positions_angstrom": {"Hf1": [2.3, 10.76, 7.06], "Hf2": [0.79, 4.84, 4.9], "Hf3": [5.36, 8.16, 6.42], "Hf4": [9.33, 5.96, 0.59], "Hf5": [12.0, 3.34, 2.04], "Hf6": [7.18, 4.64, 6.72], "Hf7": [10.53, 9.94, 8.45], "Hf8": [11.01, 7.3, 10.28], "Hf9": [6.46, 11.43, 2.83], "Hf10": [2.31, 1.45, 9.1], "Hf11": [8.48, 4.21, 9.74], "Hf12": [7.86, 10.2, 6.38], "Hf13": [11.11, 9.93, 4.59], "Hf14": [5.86, 2.86, 3.51], "Hf15": [9.37, 4.67, 3.54], "Hf16": [5.29, 5.91, 8.94], "Hf17": [5.64, 5.4, 0.43], "Hf18": [10.75, 1.04, 11.01], "Hf19": [11.95, 11.83, 1.99], "Hf20": [5.27, 2.53, 9.49], "La21": [11.95, 7.47, 2.62], "La22": [5.07, 8.8, 0.74], "La23": [3.11, 9.66, 3.96], "La24": [3.27, 1.43, 1.13], "La25": [8.85, 1.22, 4.67], "La26": [11.21, 3.37, 7.79], "La27": [3.75, 5.93, 3.11], "La28": [5.24, 10.35, 9.31], "La29": [2.32, 4.95, -1.04], "La30": [9.91, 7.21, 6.02], "La31": [0.83, 1.23, 5.16], "La32": [8.38, 0.95, 8.76], "La33": [7.75, 7.97, 9.56], "La34": [5.32, 0.71, 6.45], "La35": [3.8, 4.11, 6.44], "La36": [8.78, 10.27, 12.15], "La37": [7.78, 2.22, 0.89], "La38": [1.71, 7.23, 7.32], "La39": [1.63, 10.26, 10.71], "La40": [7.38, 8.02, 3.5], "O41": [5.92, 3.92, 1.78], "O42": [-0.69, 1.63, 12.9], "O43": [8.58, 3.53, 7.79], "O44": [11.54, 5.56, 6.75], "O45": [3.67, 5.67, 0.75], "O46": [4.19, 15.46, 3.96], "O47": [1.38, 4.94, 2.91], "O48": [5.87, 10.18, 6.88], "O49": [4.84, 4.4, 10.46], "O50": [3.82, 1.71, 10.62], "O51": [5.62, 1.35, 1.9], "O52": [7.48, 5.73, 8.66], "O53": [8.1, 0.23, 2.09], "O54": [2.48, 5.85, 5.37], "O55": [5.7, 3.97, 8.1], "O56": [7.17, 2.68, 10.26], "O57": [1.06, -1.17, 5.42], "O58": [7.46, 10.51, 4.42], "O59": [8.72, 0.52, 11.18], "O60": [1.48, 3.27, 9.17], "O61": [9.97, 2.69, 9.98], "O62": [3.13, 11.29, 8.85], "O63": [11.04, 11.21, 0.35], "O64": [1.2, 12.61, 10.5], "O65": [1.77, 3.29, 0.6], "O66": [10.79, 6.0, 4.16], "O67": [0.92, 9.56, 8.04], "O68": [3.4, 5.74, 8.36], "O69": [8.04, 3.09, 3.33], "O70": [9.97, 9.96, 6.36], "O71": [3.36, 8.91, 6.64], "O72": [5.82, 6.83, 1.88], "O73": [8.41, 5.35, 5.27], "O74": [10.23, 4.37, 1.59], "O75": [0.47, -2.08, 2.81], "O76": [10.11, 7.82, 8.42], "O77": [3.9, 2.15, 7.91], "O78": [10.5, -0.09, 9.21], "O79": [8.98, 7.74, 11.55], "O80": [10.99, 9.3, 10.36], "O81": [1.21, 6.81, 9.69], "O82": [12.95, 1.63, 2.8], "O83": [5.53, 7.96, 8.49], "O84": [10.8, 11.91, 3.81], "O85": [3.54, 11.6, 5.65], "O86": [11.29, 6.77, 0.47], "O87": [1.33, 0.75, 7.48], "O88": [7.07, 9.62, 1.88], "O89": [7.77, 0.34, 6.58], "O90": [7.76, 4.86, -0.12], "O91": [0.42, 8.12, 5.25], "O92": [6.01, 0.71, 8.83], "O93": [3.73, 9.47, 10.88], "O94": [9.95, 5.5, 10.23], "O95": [1.49, 3.3, 5.99], "O96": [6.71, 9.75, -0.85], "O97": [11.01, 3.4, 4.01], "O98": [6.22, 1.01, 4.32], "O99": [8.61, 6.21, 2.43], "O100": [5.6, 6.07, 6.63], "O101": [8.39, 10.16, 8.48], "O102": [2.1, 11.41, 1.05], "O103": [6.24, 3.32, 5.58], "O104": [7.49, 8.18, 6.09], "O105": [-1.85, 8.52, 3.77], "O106": [2.62, 7.84, 2.62], "O107": [5.87, 6.81, 10.77], "O108": [10.42, 1.79, 6.3], "O109": [4.63, 10.61, 2.49], "O110": [5.01, 8.07, 4.44], "Li111": [0.12, 7.02, 8.17]}}, "gap_in_hse06_ev": 5.25, "gap_in_r2scan_ev": 4.15, "levels": [{"charges": "+1/0", "above_valence_edge_in_hse06_ev": 4.34, "below_conduction_edge_in_hse06_ev": 0.9, "above_valence_edge_in_r2scan_ev": 3.45, "notes_on_hse06": ["Here a carrier lies mainly on the film's atoms beyond the defect's first neighbours at charge 0, in a trap that the film has anyway or that the defect made."]}], "states_in_hse06": [{"charge": "+1", "unpaired_electrons": 0, "lowest_of_the_charges_tried_at_fermi_levels": "below 4.34 eV", "formation_energy_in_r2scan_ev": -2.91, "correction_included_in_hse06_ev": 0.12, "bonds_of_the_added_Li": "O at 1.82, O at 1.99, O at 2.01, O at 2.05 Å", "unpaired_electrons_tried_in_either_method": [0], "starts": {"HSE06": 2, "r²SCAN": 7}, "largest_force_ev_per_angstrom": 0.008, "relaxed_positions_of_atoms_that_moved_over_0.15_angstrom": {"Hf8": [11.0, 7.43, 10.49], "La26": [11.21, 3.09, 7.74], "O44": [11.43, 5.49, 6.82], "O80": [11.13, 9.37, 10.35], "O81": [0.95, 6.56, 9.54], "O108": [10.45, 1.67, 6.21], "Li111": [-0.65, 5.86, 8.47]}}, {"charge": "0", "unpaired_electrons": 1, "carriers": "some trapped elsewhere in the film", "lowest_of_the_charges_tried_at_fermi_levels": "above 4.34 eV", "formation_energy_in_r2scan_ev": 0.54, "bonds_of_the_added_Li": "O at 1.88, O at 1.93, O at 1.96, O at 1.98 Å", "atoms_with_most_spin": [{"atom": "Hf8", "spin": 0.35, "from_the_added_atom_angstrom": 2.5, "bonds": "O at 1.97, O at 1.99, O at 2.05, O at 2.23, O at 2.29, O at 2.43 Å"}, {"atom": "La39", "spin": 0.18, "from_the_added_atom_angstrom": 5.4, "bonds": "O at 2.25, O at 2.40, O at 2.41, O at 2.67, O at 2.67, O at 2.70, O at 2.82 Å"}], "unpaired_electrons_tried_in_either_method": [1], "starts": {"HSE06": 2, "r²SCAN": 15}, "largest_force_ev_per_angstrom": 0.026, "relaxed_positions_of_atoms_that_moved_over_0.15_angstrom": {"Hf8": [11.1, 7.5, 10.62], "La26": [11.23, 3.12, 7.75], "O44": [11.4, 5.48, 6.82], "O74": [10.11, 4.25, 1.62], "O79": [9.14, 7.74, 11.65], "O80": [10.82, 9.45, 10.33], "O81": [0.88, 6.52, 9.49], "O86": [11.33, 6.48, 0.56], "Li111": [-0.72, 5.94, 8.5]}}]}